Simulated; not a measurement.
{"formula": "TlBiS2", "space_group": "R-3m", "property": "relaxed structure and ground state", "method": {"name": "r²SCAN", "program": "ABINIT 10.8.3", "in_general": "The crystal is relaxed with density functional theory in ABINIT, a plane-wave PAW code, using r²SCAN, a meta-GGA functional, with spin. DFT starts from a learned potential's guess (PET-MAD or PET-OMat) where that lies near the starting structure, and from the starting structure too where the guess goes far. A few collinear magnetic orders are tried wherever a moment survives, and the relaxation keeps the starting symmetry unless such an order lowers it. All this is at 0 K, for perfectly ordered crystals, without zero-point energy, spin–orbit coupling, a Hubbard U or long-range dispersion forces. ABINIT's PAW files are the JTH set, which was made with PBE.", "caveats": ["Spin–orbit coupling, which is left out, may narrow or close this gap. In our tests on 266 insulators with bismuth, pooled over methods from PBE and r²SCAN to hybrids and G₀W₀, it took 0.45 eV off the gap in the median, and up to 1.7."]}, "structure": {"cell": {"a": 4.124, "c": 22.278}, "sites": [["Tl", "3a", 0, 0, 0], ["Bi", "3b", 0, 0, 0.5], ["S", "6c", 0, 0, 0.2369]], "relaxed_in": "r²SCAN", "starting_structure": "a measured one from the Crystallography Open Database", "before_relaxation": {"space_group": "R-3m", "cell": {"a": 4.104, "c": 21.872}, "sites": [["Tl", "3a", 0, 0, 0], ["Bi", "3b", 0, 0, 0.5], ["S", "6c", 0, 0, 0.2376]]}}, "values": {"volume_Å3_per_atom": 27.35, "density_g_per_cm3": 7.25, "formation_energy_eV_per_atom": -0.502, "band_gap_eV": 0.72, "least_direct_gap_eV": 0.72, "magnetic_order": "none"}, "measured": ["Measured at 295 K: a = 4.104 Å and c = 21.872 Å (Teske and Bensch, Acta Crystallographica E, 2006; COD 2209681). The relaxed volume is 2.9% larger. In the measured cell, the relaxed fractional coordinates put every atom within 0.02 Å of its measured place."], "notes_on_the_results": {"notes": ["Relaxed TlBiS₂: space group R-3m, 4 atoms in the primitive cell, 27.35 Å³ per atom, 7.25 g/cm³", "Neighbours: Tl has 6 S at 3.21 Å [TlS₆ octahedron, angles 80 to 100°]. Bi has 6 S at 2.85 Å [BiS₆ octahedron]. S has 3 Bi at 2.85 Å and 3 Tl at 3.21 Å.", "Formation energy: −0.502 eV per atom, from hcp Tl (space group P6_3/mmc), rhombohedral Bi (space group R-3m) and orthorhombic S₈ (space group Fddd).", "Magnetism: no moments survive from a start with parallel spins.", "Band gap (r²SCAN): 0.72 eV, direct, at Γ. Spin–orbit coupling, which is left out, may narrow or close this gap. In our tests on 266 insulators with bismuth, pooled over methods from PBE and r²SCAN to hybrids and G₀W₀, it took 0.45 eV off the gap in the median, and up to 1.7."]}, "run_times": {"this_calculation": ["ABINIT, r²SCAN single point (4 atoms, 49 k-points, spin-polarised, light settings): 84 s on 16 vCPUs (AMD EPYC).", "The learned potential PET-OMat, finite-difference Hessian to precondition DFT's relaxation, 2 runs (4 atoms): 10 to 11 s each on 4 vCPUs.", "ABINIT, r²SCAN relaxation, 2 runs (4 atoms, 3 steps): 4.0 min (108 k-points) and 4.9 min (196 k-points) on 16 vCPUs (AMD EPYC).", "ABINIT, r²SCAN single point with band energies (4 atoms, 196 k-points, bands at 164 k-points): 2.3 min on 16 vCPUs (AMD EPYC).", "Together these used 3.4 vCPU-hours."]}}